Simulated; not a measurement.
{"formula": "MgHf4In5", "space_group": "P4/mmm", "property": "electric field gradients and quadrupole couplings", "method": {"name": "r²SCAN", "program": "dft", "known_error": "In our tests on 74 crystals, 83 quadrupole couplings of various elements lay typically 10% from the measured ones, and within 25% four times in five, though small ones can be far off."}, "notes": ["The gradients are for atoms at rest. Vzz is the tensor's principal value of largest size. A coupling is the size of eQVzz/h, for the isotope's tabulated quadrupole moment Q (Stone, IAEA, INDC(NDS)-0833, 2021). A site's number counts its element's sites in the structure's order.", "Spin–orbit coupling is left out, which can move the gradients at and beside Hf and In. In our tests it moved some heavy elements' by next to nothing, and Bi's in Bi₂Se₃ by over half."], "caution": "Some of these results are doubtful; see the notes after them.", "structure": {"cell": {"a": 3.108, "c": 22.295}, "sites": [["Mg", "1a", 0, 0, 0], ["Hf", "2g", 0, 0, 0.2022], ["Hf", "2g", 0, 0, 0.3994], ["In", "1d", 0.5, 0.5, 0.5], ["In", "2h", 0.5, 0.5, 0.1017], ["In", "2h", 0.5, 0.5, 0.3011]], "relaxed_in": "r²SCAN", "starting_structure": "a calculated one from the Alexandria database"}, "values": {"sites": {"Mg": {"Vzz_1e21_V_per_m2": 0.02}, "Hf1": {"Vzz_1e21_V_per_m2": 17.7, "asymmetry": 0.0, "isotope": "177Hf", "quadrupole_coupling_size_MHz": 1443, "highest_NQR_line_MHz": 309}, "Hf2": {"Vzz_1e21_V_per_m2": 15.9, "asymmetry": 0.0, "isotope": "177Hf", "quadrupole_coupling_size_MHz": 1296, "highest_NQR_line_MHz": 278}, "In1": {"Vzz_1e21_V_per_m2": -14.3, "asymmetry": 0.0, "Vzz_axis": "along c", "isotope": "115In", "quadrupole_coupling_size_MHz": 267, "highest_NQR_line_MHz": 44.6}, "In2": {"Vzz_1e21_V_per_m2": -9.88, "asymmetry": 0.0, "Vzz_axis": "along c", "isotope": "115In", "quadrupole_coupling_size_MHz": 184, "highest_NQR_line_MHz": 30.7}, "In3": {"Vzz_1e21_V_per_m2": -13.5, "asymmetry": 0.0, "Vzz_axis": "along c", "isotope": "115In", "quadrupole_coupling_size_MHz": 252, "highest_NQR_line_MHz": 42.0}}}, "ground_state": {"method": "r²SCAN", "program": "dft", "energy_above_hull_meV_per_atom": 35, "magnetic_order": "none"}, "notes_on_the_results": {"notes": ["By Löwdin's projections, In1's p orbital along the axis of Vzz holds 0.96 electrons, and the two across it 0.72 each on average; In2's p orbital along the axis of Vzz holds 1.09 electrons, and the two across it 0.77 each on average; In3's p orbital along the axis of Vzz holds 0.95 electrons, and the two across it 0.72 each on average. These counts move charge from anions to cations, so they compare only between sites with like neighbours, and to about 0.03 electron. In our tests such counts followed large changes of a gradient, but not always those of about 10%.", "At Mg, Hf1 and Hf2, a coarser mesh of k-points may change the gradient by up to a quarter, or by 0.04 × 10²¹ V/m² where it is small.", "At Mg the asymmetry comes out as 0.00, and 25Mg's coupling and highest NQR line as 0.097 and 0.029 MHz. Only Vzz is given as a value, and it shows only that the gradient is near zero, since in a metal so small a one may be mostly the k-mesh's noise."]}, "run_times": {"this_property": ["r²SCAN single point with electric field gradients (10 atoms, 2,028 k-points): 25 s on 16 vCPUs (AMD EPYC).", "r²SCAN single point with electric field gradients (10 atoms, 800 k-points): 80 s on 4 vCPUs (Intel Xeon).", "r²SCAN single point (10 atoms, 484 k-points): 54 s on 4 vCPUs (Intel Xeon).", "Together these used 16 vCPU-minutes."]}}